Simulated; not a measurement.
{"formula": "NaLiAlF5", "space_group": "C2/c", "property": "spin–orbit splittings at the band edges", "method": {"name": "r²SCAN with spin–orbit coupling", "program": "dft", "known_error": "In our tests on 11 semiconductors with no atom heavier than tellurium, r²SCAN's split-off energies were typically 5% under the measured ones (in Carrier and Wei, arXiv:cond-mat/0403409), while its gaps are usually too narrow, and its spin splittings have had only one test against measurement (Sakano et al., arXiv:1205.3005)."}, "notes": ["The bands, and so the gap, were made self-consistent with spin–orbit coupling, with no atom moved.", "The crystal has an inversion, which with time reversal keeps every level twofold, so no band's spins are split.", "The remaining notes are on the crystal's structure and ground state.", "The gap of a halide in r²SCAN is typically 25 to 35% too narrow, by our tests."], "values": {"r²SCAN_gap_without_the_coupling_eV": 8.03, "r²SCAN_gap_with_the_coupling_eV": 8.03, "valence_top_at": "Γ", "conduction_bottom_at": "Γ", "valence_spin_splitting_meV": 0, "valence_spin_splitting_coefficient_α_eV_Å": 0, "conduction_spin_splitting_meV": 0, "conduction_spin_splitting_coefficient_α_eV_Å": 0}, "structure": {"cell": {"a": 6.389, "b": 8.794, "c": 7.05, "beta": 113.45}, "sites": [["Na", "4e", 0, 0.3339, 0.25], ["Li", "4e", 0, 0.6872, 0.25], ["Al", "4a", 0, 0, 0], ["F", "4e", 0, 0.0604, 0.25], ["F", "8f", 0.096, 0.1888, 0.593], ["F", "8f", 0.209, 0.4451, 0.9197]], "relaxed_in": "r²SCAN", "starting_structure": "a calculated one from the Alexandria database"}, "ground_state": {"method": "r²SCAN", "program": "dft", "energy_above_hull_meV_per_atom": 10, "magnetic_order": "none"}, "notes_on_the_results": {"notes": ["Without the coupling, neither edge is a threefold level that lies clear of the other bands, so no split-off energy is given."]}, "run_times": {"this_property": ["r²SCAN+SOC single point with band energies (16 atoms, 48 k-points, with a search for the band edges over many further k-points): 24 s on 16 vCPUs (Intel Xeon)."]}}